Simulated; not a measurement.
{"formula": "CaRhO3", "space_group": "P2_1/m", "property": "orbital make-up of the electronic states", "method": {"name": "r²SCAN, with Löwdin's projections of the states", "program": "our DFT code", "known_error": "In our tests on 61 crystals, our DFT code and VASP agreed within 0.05 eV on a centre and 1 point on a share nine times in ten, but another choice of orbitals often changes a share by 10 to 60% of itself, and typically moves a centre by 0.1 eV, or by 0.3 for an early metal's d and 0.7 for a metal's p."}, "notes": ["Our DFT code projects the states on free atoms' orbitals, made orthogonal by Löwdin's method, and our own script averages over energy, so counts and shares are approximate.", "A shell's centre is the mean energy of the middle 80% of its filled states, over all its element's atoms, and its marks are the means around their 10% and 90% points. Its count includes its share of the bonds, so a formally empty shell has one too.", "What a shell has below the lowest energy that is counted, as in the 2s bands of N, O and F, is left out, so its count can be short.", "Energies are from the Fermi level, and states are counted down to −12 eV. A shell may have gaps between its marks, so its centre is a mean and needn't be a level. Weight in a distant band can pull a mark far out, and the centre too.", "Densities of states are of both spins, and are converged to about 5%, except beside narrow peaks and in dips. Those at the Fermi level are averaged over about 0.1 eV, so beside a steep edge they take in its tail.", "The rest of the states lies in shells that aren't named, such as most elements' outer s, or in no orbital, as between the atoms. Most metals' empty p shells aren't projected on, so their neighbours' counts and shares take in part of that weight.", "The empty d shell of Ca is projected on for the shares, and not for the counts.", "The d shell of Ca is wide enough to take in part of the neighbours' states, so its weight at the Fermi level can be too high.", "The remaining notes are on the crystal's structure and ground state.", "Without a U, r²SCAN can turn an insulating oxide or halide with moments into a metal.", "r²SCAN can give a metal moments that are too large, or that the real one lacks, and can choose the wrong order."], "caution": "The crystal's structure or ground state is in some doubt; see the notes after the results.", "values": {"filled_shells": {"Rh 4d": {"electrons_per_atom": 7.0, "centre_eV": -3.45, "lower_mark_eV": -6.6, "upper_mark_eV": -0.6}, "O 2p": {"electrons_per_atom": 5.0, "centre_eV": -3.69, "lower_mark_eV": -6.4, "upper_mark_eV": -1.2}}, "states_at_the_fermi_level_per_eV_per_atom": 0.2, "mean_states_per_eV_per_atom_in_ranges_from_the_fermi_level": {"−1.5 to 0 eV": 0.6, "−0.3 to 0 eV": 0.19, "0 to 0.3 eV": 0.34, "0 to 1.5 eV": 0.13}, "shares_at_the_fermi_level_percent": {"Rh 4d": 53, "O 2p": 43, "Ca 3d": 2, "the rest": 3}, "states_at_the_fermi_level_per_eV_per_atom_of_its_element": {"Ca 3d": 0.016, "Rh 4d": 0.54, "O 2p": 0.14}}, "structure": {"cell": {"a": 8.851, "b": 3.125, "c": 12.462, "beta": 104.01}, "sites": [["Ca", "2e", 0.0067, 0.25, 0.3502], ["Ca", "2e", 0.331, 0.25, 0.053], ["Ca", "2e", 0.3852, 0.25, 0.3331], ["Rh", "2e", 0.3549, 0.25, 0.8067], ["Rh", "2e", 0.7292, 0.25, 0.4562], ["Rh", "2e", 0.9993, 0.25, 0.8919], ["O", "2e", 0.1251, 0.25, 0.7853], ["O", "2e", 0.1243, 0.25, 0.18], ["O", "2e", 0.1278, 0.25, 0.5478], ["O", "2e", 0.4138, 0.25, 0.5503], ["O", "2e", 0.5799, 0.25, 0.8087], ["O", "2e", 0.6082, 0.25, 0.0857], ["O", "2e", 0.6726, 0.25, 0.294], ["O", "2e", 0.7871, 0.25, 0.6176], ["O", "2e", 0.883, 0.25, 0.0145]], "relaxed_in": "r²SCAN", "starting_structure": "a calculated one from the Materials Project"}, "ground_state": {"method": "r²SCAN", "program": "our DFT code", "energy_above_hull_meV_per_atom": 0, "magnetic_order": "ferromagnetic", "kind_of_order_is_decided_in_this_method": false}, "notes_on_the_results": {"notes": ["Within 1.5 eV of the Fermi level the density of states, per eV and atom and averaged over about 0.1 eV, is highest (0.88) at −0.75 eV. Unaveraged, it is under 0.002, as in a gap or a very light band, from about +0.71 to +1.56 eV.", "The remaining notes are on the crystal's structure and ground state.", "The magnetic order is undecided, since the lowest states are too close to rank with confidence.", "The ground state leaves out spin–orbit coupling, which is strong on Rh, and can change or remove the moments, and with them the order and any gap."]}, "run_times": {"this_property": ["Our DFT code, r²SCAN single point with density of states, 2 runs (30 atoms, 132 k-points, 1,008-point k-mesh for the density of states, spin-polarised): 4.7 to 5.9 min each on 16 vCPUs (AMD EPYC).", "Of these, the runs added for the analysis of the shells (methods run: r²SCAN) used 75 vCPU-minutes.", "Of these, the runs added for the analysis of the Fermi level (methods run: r²SCAN) used 95 vCPU-minutes.", "A calculation may also rest on runs that weren't added for it."]}}